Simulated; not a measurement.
{"formula": "La3IrIn", "space_group": "Cm", "property": "electric field gradients and quadrupole couplings", "method": {"name": "r²SCAN", "program": "dft", "known_error": "These runs use the DFT code's usual PAW data, as the ground state did."}, "notes": ["The gradients are for atoms at rest. Vzz is the tensor's principal value of largest size. A coupling is the size of eQVzz/h, for the isotope's tabulated quadrupole moment Q (Stone, IAEA, INDC(NDS)-0833, 2021). A site's number counts its element's sites in the structure's order.", "Spin–orbit coupling is left out, which can move the gradients at and beside Ir and In. In our tests it moved some heavy elements' by next to nothing, and Bi's in Bi₂Se₃ by over half.", "The gradients are those of the magnetic state, whose order, uneven filling of the orbitals or slight distortion can give a site a gradient or an asymmetry that the structure's symmetry forbids. Where it makes a site's atoms differ, the largest is given. An NQR line leaves out the hyperfine field of that order, which would split it."], "caution": "Some of these results are doubtful; see the notes after them.", "values": {"sites": {"La1": {"Vzz_1e21_V_per_m2": -4.62, "asymmetry": 0.63, "isotope": "139La", "quadrupole_coupling_size_MHz": 23.0, "highest_NQR_line_MHz": 4.72}, "La2": {"Vzz_1e21_V_per_m2": 8.77, "asymmetry": 0.31, "isotope": "139La", "quadrupole_coupling_size_MHz": 43.7, "highest_NQR_line_MHz": 9.27}, "La3": {"Vzz_1e21_V_per_m2": 7.96, "asymmetry": 0.92, "isotope": "139La", "quadrupole_coupling_size_MHz": 39.6, "highest_NQR_line_MHz": 7.72}, "La4": {"Vzz_1e21_V_per_m2": -6.91, "asymmetry": 0.96, "isotope": "139La", "quadrupole_coupling_size_MHz": 34.4, "highest_NQR_line_MHz": 6.64}, "La5": {"Vzz_1e21_V_per_m2": -9.19, "asymmetry": 0.38, "isotope": "139La", "quadrupole_coupling_size_MHz": 45.8, "highest_NQR_line_MHz": 9.67}, "La6": {"Vzz_1e21_V_per_m2": 11.7, "asymmetry": 0.07, "isotope": "139La", "quadrupole_coupling_size_MHz": 58.3, "highest_NQR_line_MHz": 12.5}, "Ir1": {"Vzz_1e21_V_per_m2": -19.5, "asymmetry": 0.11, "Vzz_axis": "at 79° to its shortest bond (to La)", "isotope": "191Ir", "quadrupole_coupling_size_MHz": 386, "highest_NQR_line_MHz": 193}, "Ir2": {"Vzz_1e21_V_per_m2": -23.1, "asymmetry": 0.94, "Vzz_axis": "at 89° to its shortest bond (to La)", "isotope": "191Ir", "quadrupole_coupling_size_MHz": 456, "highest_NQR_line_MHz": 259}, "In1": {"Vzz_1e21_V_per_m2": 14.8, "asymmetry": 0.43, "isotope": "115In", "quadrupole_coupling_size_MHz": 276, "highest_NQR_line_MHz": 45.2}, "In2": {"Vzz_1e21_V_per_m2": 3.35, "asymmetry": 0.76, "isotope": "115In", "quadrupole_coupling_size_MHz": 62.6, "highest_NQR_line_MHz": 9.92}}}, "structure": {"cell": {"a": 17.122, "b": 3.964, "c": 9.023, "beta": 101.35}, "sites": [["La", "2a", 0, 0, 0], ["La", "2a", 0.0945, 0, 0.5026], ["La", "2a", 0.1996, 0, 0.1642], ["La", "2a", 0.299, 0, 0.8578], ["La", "2a", 0.4202, 0, 0.2849], ["La", "2a", 0.8011, 0, 0.5096], ["Ir", "2a", 0.5843, 0, 0.2421], ["Ir", "2a", 0.835, 0, 0.0916], ["In", "2a", 0.4591, 0, 0.6702], ["In", "2a", 0.6337, 0, 0.8303]], "relaxed_in": "r²SCAN", "starting_structure": "a calculated one from the Alexandria database"}, "ground_state": {"method": "r²SCAN", "program": "dft", "energy_above_hull_meV_per_atom": 53, "magnetic_order": "antiferromagnetic"}, "notes_on_the_results": {"notes": ["The gradient at Ir1 and Ir2 is less sure than the known error says.", "At La1, La2, La3, La4, La5, La6, In1 and In2, a coarser mesh of k-points may change the gradient by up to a quarter, or by 0.04 × 10²¹ V/m² where it is small.", "Where the asymmetry is near 1, Vzz's sign and axis say little.", "The remaining notes are on the crystal's structure and ground state.", "Another structure of this formula, one from OQMD in space group Cmmm, lies 43 meV per atom below the crystal.", "Only some starts reach its moments, and DFT often gives such a metal moments that the real one lacks, so this one's may not be real."]}, "run_times": {"this_property": ["r²SCAN single point with electric field gradients (20 atoms, 312 k-points, spin-polarised): 9.9 min on 16 vCPUs (Intel Xeon).", "r²SCAN single point with electric field gradients on a coarser k-mesh as a check (20 atoms, 168 k-points, spin-polarised): 12 min on 16 vCPUs (Intel Xeon).", "Together these used 5.7 vCPU-hours."]}}